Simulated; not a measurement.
{"formula": "Y5AlTe4", "space_group": "I4/m", "property": "Bader charges", "method": {"name": "r²SCAN+rVV10, with Bader's analysis of the density", "program": "our DFT code", "known_error": "In our tests on over 100 crystals, our DFT code's and VASP's mean charges of an element differed by 0.01 e in the median, and by about 0.3 e at most, in perchlorates, where our DFT code's match a calculation with all the electrons."}, "notes": ["A Bader charge is not an oxidation state: in a salt it's usually smaller, and in an alloy it also counts how the atoms share the space.", "Our own script averages the atoms' charges, and gives any maximum of the density on a bond between two like atoms of a non-metal or metalloid to those atoms.", "Electrons between the atoms, as in an electride, count as an atom's unless the density has a maximum there.", "The values leave out spin–orbit coupling."], "structure": {"cell": {"a": 9.716, "c": 6.112}, "sites": [["Y", "2a", 0, 0, 0], ["Y", "8h", 0.2172, 0.4039, 0], ["Al", "2b", 0, 0, 0.5], ["Te", "8h", 0.0941, 0.696, 0]], "relaxed_in": "r²SCAN+rVV10", "starting_structure": "a calculated one from the Alexandria database"}, "values": {"mean_charges_e": {"Y": 1.61, "Al": -1.99, "Te": -1.51}, "mean_basin_volumes_Å3": {"Y": 17.6, "Al": 37.9, "Te": 40.6}}, "ground_state": {"method": "r²SCAN+rVV10", "program": "our DFT code", "energy_above_hull_meV_per_atom": 13, "magnetic_order": "none"}, "run_times": {"this_property": ["Our DFT code, r²SCAN+rVV10 single point with Bader charges (10 atoms, 320 k-points): 11 s on 16 vCPUs (AMD EPYC)."]}}